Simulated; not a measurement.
{"formula": "ScRuSb", "space_group": "Pnma", "property": "plasma frequency and Fermi velocity", "method": {"name": "r²SCAN", "program": "The DFT code and BoltzTraP2 26.3.1", "known_error": "In our tests on 28 metals, its plasma frequencies missed the measured ones by 13% in the median and were mostly too high, most of all in the magnets Fe and FeSn, at 1.7 and 2.6 times the measured."}, "notes": ["BoltzTraP2 interpolated the bands from 400 irreducible k-points. The sums over the Fermi surface are at 300 K, without spin–orbit coupling. The plasma frequency is Drude's, unscreened. All electrons are taken to have one mean free path λ, which isn't calculated. Correlations that make electrons heavier are left out."], "caution": "Some of these results are doubtful; see the notes after them.", "values": {"plasma_frequency_eV": 1.22, "rms_fermi_velocity_1e5_m_per_s": 2.34, "resistivity_times_mean_free_path_1e-16_ohm_m2": 82.8, "lowest_plasma_frequency_eV": 1.14, "highest_plasma_frequency_eV": 1.34, "resistivity_times_mean_free_path_along_best_axis_1e-16_ohm_m2": 67.2, "resistivity_times_mean_free_path_along_worst_axis_1e-16_ohm_m2": 101}, "structure": {"cell": {"a": 6.837, "b": 4.475, "c": 7.509}, "sites": [["Sc", "4c", 0.0057, 0.25, 0.2104], ["Ru", "4c", 0.3491, 0.25, 0.9469], ["Sb", "4c", 0.2287, 0.25, 0.6113]], "relaxed_in": "r²SCAN", "starting_structure": "a calculated one from the Alexandria database"}, "ground_state": {"method": "r²SCAN", "program": "dft", "energy_above_hull_meV_per_atom": 51, "magnetic_order": "none"}, "notes_on_the_results": {"notes": ["The plasma frequency is 1.34 eV along b, 1.16 along c and 1.14 along a, with a root mean square of 1.22. On their own k-mesh, these sums have 0.20 states per eV and atom at the Fermi level.", "The resistivity times λ is 67.2 × 10⁻¹⁶ Ω m² along b, 87.5 along a and 101 along c, with a harmonic mean of 82.8.", "In this method it has few carriers, whose number rests on a slight overlap of the bands, so these figures are only rough."]}, "run_times": {"this_property": ["r²SCAN single point with band energies, 5 runs (12 atoms, 192 k-points): from 10 s (bands at 69 k-points) to 40 s (bands at 320 k-points) on 16 vCPUs, summing to 1.7 min.", "BoltzTraP2, band interpolation and Boltzmann transport, 3 runs (12 atoms): from 2 s (5 bands, 69 irreducible k-points) to 2 s (5 bands, 400 irreducible k-points) on 4 vCPUs (AMD EPYC), summing to 6 s.", "Together these used 28 vCPU-minutes."]}}